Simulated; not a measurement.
{"material": "NbAu2", "structure_type": "space group P6/mmm", "space_group": "P6/mmm (191)", "method": "Plane-wave PAW DFT, on a perfect, fully ordered crystal. r²SCAN, PBEsol and RPBE each relaxed it at 0 K within its space group, and searched its primitive cell for a lower electronic or magnetic state. Each keeps its own lattice. The main method is r²SCAN, whose lattice and moments any further method takes, with no such search. Spin–orbit coupling is left out unless it's named. Each film or square line is a flawless single crystal at 295 K, with the bulk's bands, and with walls that are assumed to scatter every electron diffusely. Grain boundaries, liners, surface states and confinement are left out, so the narrowest widths only show that model's limit. It's solved in the relaxation-time approximation, in which each state takes the transport time of the nearest patch of the Fermi surface in the bulk's full Boltzmann solution for scattering by phonons. A mean is over 192 evenly spread orientations, as for long grains in series.", "lab_check": "This model passed its lab check on elemental metals' films. With diffuse faces the main method differed from 16 measured rises in resistivity of thin single-crystal films, of 6 elemental metals and nearly all from one laboratory, by 39% on average (12 too low), where our limit for passing is 50%, and gave about half of the one magnet's. It differed from 12 less certain values by a factor of 1.5 on average. An earlier study of this model missed a stricter limit on more films. Lines are unchecked. No compound has a firm check.", "conventional_cell_by_method": {"r²SCAN": {"a_A": 4.6617, "c_A": 2.7433}, "PBEsol": {"a_A": 4.6213, "c_A": 2.7289}, "RPBE": {"a_A": 4.7214, "c_A": 2.7819}}, "primitive_cell_in_r²SCAN": {"vectors_A": [[4.6617, 0.0, 0.0], [-2.3309, 4.0372, 0.0], [0.0, 0.0, 2.7433]], "fractional_sites": [["Nb", 0.0, 0.0, 0.0], ["Au", 0.3333, 0.6667, 0.5], ["Au", 0.6667, 0.3333, 0.5]]}, "doubts": ["Some of these results are doubtful; see the notes after them."], "largest_difference_from_a_fuller_solution_on_the_Cartesian_axes_at_5_to_20_nm_percent": {"PBEsol": 3.3, "RPBE": 3.0, "r²SCAN with spin–orbit coupling": 1.7}, "widths_nm": [2, 3, 4, 5, 7, 10, 15, 20, 30, 50], "mean_resistivity_uohm_cm": {"PBEsol": {"bulk": 19.3, "film": [68.6, 53.8, 46.0, 41.0, 35.1, 30.5, 26.7, 24.8, 22.8, 21.3], "line": [132.0, 94.8, 76.1, 64.7, 51.6, 41.7, 34.0, 30.1, 26.3, 23.3]}, "RPBE": {"bulk": 26.6, "film": [81.3, 64.7, 55.9, 50.4, 43.8, 38.6, 34.5, 32.4, 30.3, 28.7], "line": [149.0, 109.0, 88.3, 75.8, 61.5, 50.7, 42.3, 38.1, 34.0, 30.9]}, "r²SCAN with spin–orbit coupling": {"bulk": 25.5, "film": [81.6, 64.9, 55.9, 50.3, 43.6, 38.2, 33.9, 31.7, 29.5, 27.8], "line": [152.0, 111.0, 89.6, 76.9, 62.1, 51.0, 42.2, 37.8, 33.4, 30.1]}}, "least_and_most_of_the_orientations_tried_in_PBEsol_uohm_cm": {"film": {"5 nm": [12.3, 53.4], "10 nm": [11.2, 39.0], "20 nm": [10.4, 31.3]}, "line": {"5 nm": [14.3, 79.4], "10 nm": [12.4, 51.7], "20 nm": [11.2, 37.6]}}, "by_top_face_in_PBEsol_uohm_cm": {"(0001), with the current along [11-20]": {"film": {"5 nm": 47.4, "10 nm": 36.7, "20 nm": 30.5}, "line": {"5 nm": 74.1, "10 nm": 49.7, "20 nm": 36.8}}, "(0001), with the current at right angles to [11-20]": {"film": {"5 nm": 47.4, "10 nm": 36.7, "20 nm": 30.5}, "line": {"5 nm": 79.3, "10 nm": 51.7, "20 nm": 37.5}}, "(10-10), with the current along [0001]": {"film": {"5 nm": 12.3, "10 nm": 11.2, "20 nm": 10.4}, "line": {"5 nm": 14.3, "10 nm": 12.4, "20 nm": 11.2}}, "(10-10), with the current at right angles to [0001]": {"film": {"5 nm": 46.9, "10 nm": 36.5, "20 nm": 30.5}, "line": {"5 nm": 74.1, "10 nm": 49.7, "20 nm": 36.8}}, "(11-20), with the current along [0001]": {"film": {"5 nm": 12.4, "10 nm": 11.2, "20 nm": 10.4}, "line": {"5 nm": 14.3, "10 nm": 12.4, "20 nm": 11.2}}, "(11-20), with the current at right angles to [0001]": {"film": {"5 nm": 53.4, "10 nm": 39.0, "20 nm": 31.3}, "line": {"5 nm": 79.3, "10 nm": 51.7, "20 nm": 37.5}}, "(10-11), with the current along [-12-10]": {"film": {"5 nm": 50.3, "10 nm": 37.8, "20 nm": 30.9}, "line": {"5 nm": 74.6, "10 nm": 50.0, "20 nm": 37.1}}, "(10-11), with the current at right angles to [-12-10]": {"film": {"5 nm": 47.4, "10 nm": 33.5, "20 nm": 26.2}, "line": {"5 nm": 70.8, "10 nm": 44.4, "20 nm": 31.3}}}, "no_result": {"r²SCAN": "Its harmonic phonons have imaginary modes, of up to 3.9i meV, beside which the resistivity has no converged value. With any such modes left out, the bulk's mean came to 25.5 µΩ cm at 295 K, which may be far off."}, "mean_resistivity_of_a_10_nm_line": {"range_across_methods_as_percent_of_their_mean": 19.0, "over_copper's_in_the_same_functional": {"PBEsol": 5.2, "RPBE": 5.84, "r²SCAN with spin–orbit coupling": 6.27}}, "mean_resistivity_of_a_5_nm_line": {"range_across_methods_as_percent_of_their_mean": 17.0, "over_copper's_in_the_same_functional": {"PBEsol": 4.51, "RPBE": 4.91, "r²SCAN with spin–orbit coupling": 5.3}}, "notes_on_the_results": {"doubts": ["In PBEsol and r²SCAN with spin–orbit coupling the program warned that its phonons hadn't converged with their meshes.", "Its lattice has imaginary harmonic phonons at 295 K in r²SCAN, of up to 3.9i meV. Whether the real crystal keeps this structure wasn't calculated."]}, "run_times": ["r²SCAN relaxation of the crystal, with a search for lower electronic states, in the DFT code (3 atoms): 43 s on 32 vCPUs (AMD EPYC).", "PBEsol relaxation of the crystal, with a search for lower electronic states, in the DFT code (3 atoms): 76 s on 32 vCPUs (AMD EPYC).", "RPBE relaxation of the crystal, with a search for lower electronic states, in the DFT code (3 atoms): 71 s on 32 vCPUs (Intel Xeon).", "r²SCAN phonons and phonon-limited resistivity, in the DFT code (3 atoms): 81 s on one H100.", "PBEsol phonons and phonon-limited resistivity, in the DFT code (3 atoms): 66 s on one H100.", "RPBE phonons and phonon-limited resistivity, in the DFT code (3 atoms): 59 s on one H100.", "r²SCAN with spin–orbit coupling phonons and phonon-limited resistivity, in the DFT code (3 atoms): 136 s on one H100."]}